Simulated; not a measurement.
{"subject": "A step of wet etching: the Si–Ge bond of SiH₂–Ge on an edge of a ten-atom cage cut from silicon and capped with H, as on a (100) face, with Si elsewhere, attacked in water by HF₂⁻, with 3 further water molecules", "context": "The cluster is a free molecule that stands for one site of SiGe, with no lattice to hold it. The etchant is met in buffered and dilute HF. Clusters and etchants are crossed systematically, so this needn't be a workable etch, and one step's rate isn't a film's etch rate.", "cluster_smiles": "[SiH2]1[SiH]2[SiH2][SiH]3[SiH2][SiH]1[SiH2][GeH:2]([SiH2]2)[SiH2:1]3", "etchant_smiles": "[F-:3].F", "numbered_atoms": "1 is the centre, 2 leaves it, and 3 or an atom like it attacks. Protons on N, O, S and halogens are free to move, so the names are of the starting forms.", "total_charge": -1, "method": {"search": "A learned potential (OrbMol-v2), with a correction for the solvent that we fitted to DFT, searched at random for the complexes, intermediates and saddles, with protons passing directly or by way of the other molecules. It kept only paths on which the named etchant breaks the named bond, though a water may bind the centre too, and which leave the cluster's other bonds whole. So an attack by another of the molecules, on another bond or on a capping group may be faster. Most of that search ran on a quicker network that we taught to copy the potential, which then refined the lowest. All structures are closed shells, so no path by way of radicals, or of the solid's own electrons and holes, was searched.", "structures_and_vibrations": "B3LYP-D4 in PySCF, in a C-PCM continuum of water with SMD's radii (but at least 2 Å for metals), then converged the lowest candidates, followed each saddle downhill to both its ends by relaxations in short steps, and gave the vibrations, by differences of its forces. Its basis is def2-SVP on H to F, and def2-TZVP on heavier atoms without the main groups' f functions, with diffuse functions on N, chalcogens and halogens. Every structure, vibration and energy here is from DFT or beyond. ", "energies": "Final energies are single points by PySCF, in the def2-TZVPD basis with density fitting, in SMD's continuum of water at 25 °C, with SMD18's radii for Br and I and at least 2 Å for each metal. Elements past Kr have def2's scalar-relativistic core potentials, and there is no other relativity, no spin–orbit coupling and no counterpoise correction. The second continuum is C-PCM, with 1.2 times the van der Waals radii (1.32 Å for H, and at least 2.4 Å for metals) and no surface tensions. The values in a vacuum are on the same structures. There most ions with two or more negative charges don't bind their last electrons, which only the basis holds in.", "charges_and_bond_orders": "Charges, Wiberg's bond orders (both in intrinsic atomic orbitals) and frontier levels are ωB97M-V's in SMD. Atoms are numbered by their lines in that point's own structure, and angles are in degrees.", "free_energies": "A free energy adds to each method's energy the zero-point and thermal terms of a rigid rotor and harmonic oscillator, with Grimme's free-rotor entropy for soft modes, at 1 mol/L. Each state is the lowest arrangement that was found for it, with no symmetry number or entropy of conformers, so values are for one bond. Changes of conformer and of hydrogen bonds, the moves of protons away from an intermediate's centre or within the reactants' and products' complexes, and a metal's uptake of water are all taken to be fast.", "barriers_and_rates": "The barrier is the largest rise in free energy along the path, from the separate reactants, their complex, or any intermediate that is reached before that rise's top. B3LYP-D4, with estimated thermal terms, judges which minima off the path are so reached. But where such a minimum seemed deep enough to raise the barrier, and its way in lay within about 30 kJ/mol of that top, ωB97M-V at 25 °C settles it for all methods. Every method's barrier is along the path that is lowest by ωB97M-V, which needn't be its own lowest. Rates are Eyring's, with no tunnelling or recrossing. The continuum is that of pure water at 25 °C at every temperature, which is a rough stand-in for a hot or concentrated bath, and its own entropy is counted in the energy. Bringing molecules together costs a gas's entropy here, so a barrier from the separate reactants probably grows too fast with temperature, by roughly 15 kJ/mol in 100 K, and these rates give no reliable activation energy."}, "known_errors": "These calculations missed their check against measurements, in every method. On 31 measured rates of molecules in water, ωB97M-V's barriers are 13 kJ/mol (17%) off on average, which is over a hundredfold in rate. It orders 49 of 53 clearly different pairs of molecules' rates rightly, but its differences are about as far off as the measured ones are large. Against 19 etch rates of Si, Ge and their compounds, each taken as one site's barrier, it's 27 kJ/mol (30%) off, and orders only 16 of 21 clear pairs rightly, so it doesn't predict selectivities. Its 22 activation energies are 30 kJ/mol (51%) too low on average. No molecule tested an oxidation, fluoride's attack on Si, or any bond of Si or Ge but Si–O, and nothing tested HfO₂, ZrO₂, a low-k film or any III–V compound but AlN. For bonds of Ge, ωB97M-V rightly makes SiGe slower than Si in TMAH, but with a barrier 40 kJ/mol (46%) too high. That of Ge in H₂O₂ is 57 (83%) too high, which wrongly makes it slower than Si there, though it really etches far faster. In our own tests, three new searches in place of the one, with an earlier and less thorough way of following them up, moved 102 barriers by 4 kJ/mol (6%) on average, 13 of them by over 10, and by at most 26. Converging and vibrating the structures again in a triple-zeta basis on every atom moved 21 smaller cases' barriers by 1.2 kJ/mol (1.4%) on average, and by at most 4. The forces leave out the grid's response. Adding it, on a finer grid, moved 34 structures' free energies by 0.3 kJ/mol on average (0.4% of a typical barrier), and by at most 3.", "separate_reactants": {"about": "The zero of every level is the cluster alone at 1 mol/L, and the etchant together with its waters at 1 mol/L, each in the continuum. The etchant's waters are arranged as in a further search, for forms with fewer hydrogen bonds, whose softer vibrations lower the free energy. ", "cluster": {"centre": "Si10", "centre's_charge": 0.28, "centre's_neighbours": [{"atoms": "Si10–Ge8", "group": "GeH(Si)(Si), which leaves", "length_ang": 2.395, "bond_order": 0.99, "charge": -0.1}, {"atoms": "Si10–Si4", "group": "SiH(Si)(Si)", "length_ang": 2.346, "bond_order": 0.99, "charge": 0.03, "angle_from_the_leaving_atom": 109}, {"atoms": "Si10–H25", "group": "H", "length_ang": 1.489, "bond_order": 0.96, "charge": -0.11, "angle_from_the_leaving_atom": 110}, {"atoms": "Si10–H26", "group": "H", "length_ang": 1.489, "bond_order": 0.96, "charge": -0.11, "angle_from_the_leaving_atom": 110}], "highest_filled_eV": -9.39, "lowest_empty_eV": 0.417}, "etchant_with_its_waters": {"molecules": "HF₂⁻ + 3 H₂O", "highest_filled_eV": -11.33, "imaginary_modes_counted_as_real_per_cm": ["52i"]}}, "mechanism": "associative: the centre takes a new group, and the bond breaks afterwards", "lowest_path_found": [{"point": "the reactants' complex", "molecules": "GeSi₉H₁₆ + HF₂⁻ + 3 H₂O", "free_energy_at_25_C_kJ_per_mol": {"ωB97M-V": 36.8, "PBE0-D3(BJ)": 33.9, "r²SCAN-D4": 33.3, "LC-ωPBE-D3(BJ)": 36.8, "ωB97M-V in C-PCM": 42.3}, "energy_without_thermal_terms_by_ωB97M-V_kJ_per_mol": -28.7, "centre": "Si10", "centre's_charge": 0.28, "centre's_neighbours": [{"atoms": "Si10–Ge8", "group": "GeH(Si)(Si), which leaves", "length_ang": 2.394, "bond_order": 0.99, "charge": -0.1}, {"atoms": "Si10–Si4", "group": "SiH(Si)(Si)", "length_ang": 2.344, "bond_order": 0.99, "charge": 0.03, "angle_from_the_leaving_atom": 109}, {"atoms": "Si10–H30", "group": "H", "length_ang": 1.49, "bond_order": 0.96, "charge": -0.11, "angle_from_the_leaving_atom": 109}, {"atoms": "Si10–H31", "group": "H", "length_ang": 1.483, "bond_order": 0.96, "charge": -0.1, "angle_from_the_leaving_atom": 111}]}, {"point": "saddle 1", "what": "Between the two ends of its descents, Si10–F12 forms.", "unstable_mode_per_cm": "111i", "that_mode_mostly_changes": ["Si10–F12"], "free_energy_at_25_C_kJ_per_mol": {"ωB97M-V": 69.5, "PBE0-D3(BJ)": 69.7, "r²SCAN-D4": 64.0, "LC-ωPBE-D3(BJ)": 77.5, "ωB97M-V in C-PCM": 63.5}, "energy_without_thermal_terms_by_ωB97M-V_kJ_per_mol": -3.3, "centre": "Si10", "centre's_charge": 0.45, "centre's_neighbours": [{"atoms": "Si10–Ge8", "group": "GeH(Si)(Si), which leaves", "length_ang": 2.467, "bond_order": 0.85, "charge": -0.18}, {"atoms": "Si10–Si4", "group": "SiH(Si)(Si)", "length_ang": 2.346, "bond_order": 0.98, "charge": 0.03, "angle_from_the_leaving_atom": 101}, {"atoms": "Si10–F12", "group": "F", "length_ang": 2.21, "bond_order": 0.16, "charge": -0.67, "hydrogen_bonds_accepted": 2, "angle_from_the_leaving_atom": 173}, {"atoms": "Si10–H30", "group": "H", "length_ang": 1.483, "bond_order": 0.94, "charge": -0.13, "angle_from_the_leaving_atom": 95}, {"atoms": "Si10–H31", "group": "H", "length_ang": 1.482, "bond_order": 0.94, "charge": -0.13, "angle_from_the_leaving_atom": 98}]}, {"point": "intermediate 1", "what": "an adduct", "molecules": "GeSi₉H₁₆F⁻ + HF + 3 H₂O", "free_energy_at_25_C_kJ_per_mol": {"ωB97M-V": 56.0, "PBE0-D3(BJ)": 57.8, "r²SCAN-D4": 51.6, "LC-ωPBE-D3(BJ)": 70.0, "ωB97M-V in C-PCM": 50.2}, "energy_without_thermal_terms_by_ωB97M-V_kJ_per_mol": -16.1, "centre": "Si10", "centre's_charge": 0.58, "centre's_neighbours": [{"atoms": "Si10–Ge8", "group": "GeH(Si)(Si), which leaves", "length_ang": 2.55, "bond_order": 0.73, "charge": -0.23}, {"atoms": "Si10–Si4", "group": "SiH(Si)(Si)", "length_ang": 2.352, "bond_order": 0.96, "charge": 0.0, "angle_from_the_leaving_atom": 96}, {"atoms": "Si10–F12", "group": "F", "length_ang": 1.898, "bond_order": 0.29, "charge": -0.64, "hydrogen_bonds_accepted": 2, "angle_from_the_leaving_atom": 173}, {"atoms": "Si10–H30", "group": "H", "length_ang": 1.488, "bond_order": 0.91, "charge": -0.16, "angle_from_the_leaving_atom": 88}, {"atoms": "Si10–H31", "group": "H", "length_ang": 1.486, "bond_order": 0.92, "charge": -0.15, "angle_from_the_leaving_atom": 91}]}, {"point": "held point 1", "what": "No lower saddle was found for this part, in which Si10–Ge8 breaks. In its place this is the structure relaxed with Ge8–Si10 held apart, from which DFT falls to the bonded side when it's let go.", "force_left_on_that_bond_eV_per_ang": 0.15, "free_energy_at_25_C_kJ_per_mol": {"ωB97M-V": 79.8, "PBE0-D3(BJ)": 88.8, "r²SCAN-D4": 80.9, "LC-ωPBE-D3(BJ)": 111.5, "ωB97M-V in C-PCM": 75.2}, "energy_without_thermal_terms_by_ωB97M-V_kJ_per_mol": 16.4, "centre": "Si10", "centre's_charge": 0.93, "centre's_neighbours": [{"atoms": "Si10–Ge8", "group": "GeH(Si)(Si), which leaves", "length_ang": 4.305, "bond_order": 0, "charge": -0.51}, {"atoms": "Si10–Si4", "group": "SiH(Si)(Si)", "length_ang": 2.35, "bond_order": 0.96, "charge": -0.03, "angle_from_the_leaving_atom": 80}, {"atoms": "Si10–F11", "group": "F", "length_ang": 1.647, "bond_order": 0.6, "charge": -0.6, "hydrogen_bonds_accepted": 0, "angle_from_the_leaving_atom": 162}, {"atoms": "Si10–H30", "group": "H", "length_ang": 1.481, "bond_order": 0.92, "charge": -0.16, "angle_from_the_leaving_atom": 86}, {"atoms": "Si10–H31", "group": "H", "length_ang": 1.479, "bond_order": 0.92, "charge": -0.16, "angle_from_the_leaving_atom": 58}]}, {"point": "intermediate 2", "what": "an intermediate with the bond broken and a new group on the centre", "molecules": "GeSi₉H₁₆F⁻ + HF + 3 H₂O", "free_energy_at_25_C_kJ_per_mol": {"ωB97M-V": 65.4, "PBE0-D3(BJ)": 71.8, "r²SCAN-D4": 63.9, "LC-ωPBE-D3(BJ)": 97.2, "ωB97M-V in C-PCM": 64.1}, "energy_without_thermal_terms_by_ωB97M-V_kJ_per_mol": -6.8, "centre": "Si10", "centre's_charge": 0.88, "centre's_neighbours": [{"atoms": "Si10–Ge8", "group": "GeH(Si)(Si), which leaves", "length_ang": 3.517, "bond_order": 0.07, "charge": -0.4}, {"atoms": "Si10–Si4", "group": "SiH(Si)(Si)", "length_ang": 2.347, "bond_order": 0.95, "charge": -0.01, "angle_from_the_leaving_atom": 92}, {"atoms": "Si10–F11", "group": "F", "length_ang": 1.665, "bond_order": 0.55, "charge": -0.62, "hydrogen_bonds_accepted": 0, "angle_from_the_leaving_atom": 162}, {"atoms": "Si10–H30", "group": "H", "length_ang": 1.479, "bond_order": 0.92, "charge": -0.16, "angle_from_the_leaving_atom": 75}, {"atoms": "Si10–H31", "group": "H", "length_ang": 1.476, "bond_order": 0.91, "charge": -0.17, "angle_from_the_leaving_atom": 64}]}, {"point": "saddle 2", "what": "Between the two ends of its descents, H34 moves from F12 to Ge8.", "unstable_mode_per_cm": "1206i", "that_mode_mostly_changes": ["F12–H34", "Ge8–H34"], "free_energy_at_25_C_kJ_per_mol": {"ωB97M-V": 68.5, "PBE0-D3(BJ)": 76.4, "r²SCAN-D4": 62.4, "LC-ωPBE-D3(BJ)": 90.3, "ωB97M-V in C-PCM": 72.7}, "energy_without_thermal_terms_by_ωB97M-V_kJ_per_mol": 12.7, "centre": "Si10", "centre's_charge": 0.89, "centre's_neighbours": [{"atoms": "Si10–Ge8", "group": "GeH(Si)(Si), which leaves", "length_ang": 3.636, "bond_order": 0.05, "charge": -0.23}, {"atoms": "Si10–Si4", "group": "SiH(Si)(Si)", "length_ang": 2.351, "bond_order": 0.96, "charge": -0.01, "angle_from_the_leaving_atom": 88}, {"atoms": "Si10–F11", "group": "F", "length_ang": 1.656, "bond_order": 0.57, "charge": -0.61, "hydrogen_bonds_accepted": 0, "angle_from_the_leaving_atom": 164}, {"atoms": "Si10–H30", "group": "H", "length_ang": 1.479, "bond_order": 0.91, "charge": -0.16, "angle_from_the_leaving_atom": 63}, {"atoms": "Si10–H31", "group": "H", "length_ang": 1.48, "bond_order": 0.92, "charge": -0.16, "angle_from_the_leaving_atom": 77}], "other_changing_bonds": [{"atoms": "Ge8–H34", "length_ang": 1.833, "bond_order": 0.56}, {"atoms": "F12–H34", "length_ang": 1.195, "bond_order": 0.35}], "other_imaginary_modes_counted_as_real_per_cm": ["19i"]}, {"point": "the products' complex", "molecules": "GeSi₉H₁₇F₂⁻ + 3 H₂O", "free_energy_at_25_C_kJ_per_mol": {"ωB97M-V": -26.3, "PBE0-D3(BJ)": 2.6, "r²SCAN-D4": -16.7, "LC-ωPBE-D3(BJ)": -4.0, "ωB97M-V in C-PCM": -27.2}, "energy_without_thermal_terms_by_ωB97M-V_kJ_per_mol": -93.9, "centre": "Si10", "centre's_charge": 1.0, "centre's_neighbours": [{"atoms": "Si10–Ge8", "group": "GeH₂(Si)(Si), which leaves", "length_ang": 6.51, "bond_order": 0, "charge": 0.07}, {"atoms": "Si10–Si4", "group": "SiH(Si)(Si)", "length_ang": 2.359, "bond_order": 0.92, "charge": -0.03}, {"atoms": "Si10–F11", "group": "F", "length_ang": 1.865, "bond_order": 0.35, "charge": -0.63, "hydrogen_bonds_accepted": 2}, {"atoms": "Si10–F12", "group": "F", "length_ang": 1.751, "bond_order": 0.44, "charge": -0.68, "hydrogen_bonds_accepted": 0}, {"atoms": "Si10–H30", "group": "H", "length_ang": 1.487, "bond_order": 0.9, "charge": -0.2}, {"atoms": "Si10–H31", "group": "H", "length_ang": 1.486, "bond_order": 0.9, "charge": -0.19}]}], "barrier": {"at_25_C_kJ_per_mol": {"ωB97M-V": 79.8, "PBE0-D3(BJ)": 88.8, "r²SCAN-D4": 80.9, "LC-ωPBE-D3(BJ)": 111.5, "ωB97M-V in C-PCM": 75.2}, "range_over_the_methods_kJ_per_mol": 36.3, "that_range_as_percent_of_ωB97M-V's_barrier": 45, "by_ωB97M-V_it_runs": "from the separate reactants to held point 1", "its_parts_by_ωB97M-V_kJ_per_mol": {"energy_in_a_vacuum": -62.8, "the_continuum": 79.2, "zero_point_energy": 5.2, "thermal_enthalpy": -1.3, "minus_T_times_entropy": 59.5}}, "rates": [{"celsius": 25, "barrier_by_ωB97M-V_kJ_per_mol": 79.8, "log10_of_the_rate_per_second_with_1_mol_per_L_of_etchant": {"ωB97M-V": -1.2, "PBE0-D3(BJ)": -2.8, "r²SCAN-D4": -1.4, "LC-ωPBE-D3(BJ)": -6.7, "ωB97M-V in C-PCM": -0.4}, "log10_of_the_dilute_rate_constant_from_the_separate_reactants_by_ωB97M-V_L_per_mol_s": -1.2}, {"celsius": 80, "barrier_by_ωB97M-V_kJ_per_mol": 91.1, "log10_of_the_rate_per_second_with_1_mol_per_L_of_etchant": {"ωB97M-V": -0.6, "PBE0-D3(BJ)": -1.9, "r²SCAN-D4": -0.8, "LC-ωPBE-D3(BJ)": -5.3, "ωB97M-V in C-PCM": 0.1}}], "net_reaction": {"about": "That bond's reaction with the neutral reagent, between separate molecules in the continuum with no explicit water, each at 1 mol/L but for water, which is pure. Against eight measured equilibria, ωB97M-V's net reactions are 28 kJ/mol (109%) too favourable for the four in which HF replaces a borate's OH, and 6 (47%) off on average for the rest. Against the NBS tables (Wagman et al., J. Phys. Chem. Ref. Data 11, Suppl. 2, 1982), ωB97M-V in SMD hydrates a lone HF 14 kJ/mol (43%) too weakly, and a water 4 kJ/mol (16%) too strongly, which by itself makes the side with HF too high.", "smiles": "F + [SiH2]1[SiH]2[SiH2][SiH]3[SiH2][SiH]1[SiH2][GeH]([SiH2]2)[SiH2]3 >> F[SiH2][SiH]1[SiH2][SiH]2[SiH2][GeH2][SiH2][SiH]([SiH2]1)[SiH2]2", "free_energy_at_25_C_kJ_per_mol": {"ωB97M-V": -46.7, "PBE0-D3(BJ)": -28.5, "r²SCAN-D4": -42.2, "LC-ωPBE-D3(BJ)": -34.9, "ωB97M-V in C-PCM": -43.5}, "energy_without_thermal_terms_by_ωB97M-V_kJ_per_mol": -77.8}, "other_saddles_or_held_points": {"about": "These are the structures' own B3LYP-D4 energies, with no thermal terms, above the reactants' complex. None is on the paths above.", "list": [{"between": ["the products' complex", "an intermediate with the bond broken and a new group on the centre"], "is_a_saddle": true, "energy_kJ_per_mol": 54.0, "changing_bonds_ang": ["Ge–H 1.88", "O–H 1.24"]}, {"between": ["intermediate 2", "an intermediate with the bond broken and a new group on the centre"], "is_a_saddle": true, "energy_kJ_per_mol": 59.5, "changing_bonds_ang": ["Si–F 2.34", "F–H 1.15", "O–H 1.20"]}]}, "starts_in_the_search": 9608, "doubts": ["Some of these results are doubtful; see the notes after them."], "series": ["MH₂–M′ in a ten-atom cage, as on a (100) face, in which what changes is the elements", "SiH₂–Ge on an edge of a ten-atom cage cut from silicon and capped with H, as on a (100) face, with Si elsewhere with each etchant"], "notes_on_the_results": {"doubts": ["The highest point of the climb is held point 1, and no saddle, so the barrier is only a rough one."]}, "run_times": ["search by a learned potential (OrbMol-v2) plus a model of solvation (38 atoms): 1,086 s on 32 vCPUs (AMD EPYC).", "convergence of saddles, with the descents to their ends, by B3LYP-D4 in C-PCM water, in PySCF, 6 runs (38 atoms): 1,515 to 3,099 s each on 32 vCPUs (AMD EPYC).", "relaxation of the lowest candidates by B3LYP-D4 in C-PCM water, in PySCF, 4 runs (38 atoms): 1,438 to 1,905 s each on 32 vCPUs (AMD EPYC).", "vibrations by B3LYP-D4 in C-PCM water, in PySCF, 16 runs (26 to 38 atoms): 1,066 to 1,990 s each on 32 vCPUs (AMD EPYC, Intel Xeon).", "def2-TZVPD single points in PySCF, in four functionals in SMD water, and in ωB97M-V also in C-PCM and a vacuum, 9 runs (38 atoms): 774 to 1,445 s each on 16 vCPUs (AMD EPYC, Intel Xeon).", "search by a learned potential (OrbMol-v2) plus a model of solvation, 3 runs (12 to 28 atoms): 35 to 496 s each on 16 vCPUs (AMD EPYC, Intel Xeon).", "relaxation of the lowest candidates by B3LYP-D4 in C-PCM water, in PySCF, 2 runs (26 to 28 atoms): 82 to 1,037 s each on 16 vCPUs (AMD EPYC, Intel Xeon).", "relaxation of the lowest candidates by B3LYP-D4 in C-PCM water, in PySCF, 2 runs (2 to 12 atoms): 12 to 105 s each on 4 vCPUs (AMD EPYC).", "vibrations by B3LYP-D4 in C-PCM water, in PySCF, 2 runs (2 to 12 atoms): 7 to 189 s each on 4 vCPUs (AMD EPYC).", "search by a learned potential (OrbMol-v2) plus a model of solvation (2 atoms): 11 s on 4 vCPUs (AMD EPYC).", "def2-TZVPD single points in PySCF, in four functionals in SMD water, and in ωB97M-V also in C-PCM and a vacuum, 2 runs (26 to 28 atoms): 538 to 936 s each on 8 vCPUs (AMD EPYC).", "def2-TZVPD single points in PySCF, in four functionals in SMD water, and in ωB97M-V also in C-PCM and a vacuum, 2 runs (2 to 12 atoms): 11 to 116 s each on 4 vCPUs (AMD EPYC, Intel Xeon)."]}